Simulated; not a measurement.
{"formula": "Cs2Cu3SnF12", "space_group": "P2_1/c", "property": "band gap", "method": {"name": "HSE06, without phonons or spin–orbit coupling, but for the values that name the coupling", "program": "dft", "known_error": "In our tests on 44 magnetic insulators of 3d metals, HSE06 missed the measured gap, mostly an edge of absorption, by 0.7 eV on average, and was usually too wide."}, "notes": ["Excitations within a partly filled d shell can absorb light far below this gap.", "That is with the moments along c, and is only an estimate, since a magnet's band edges may be other states in the two methods.", "Coordinates of k are in the reciprocal axes of the conventional cell.", "The remaining notes are on the crystal's structure and ground state.", "r²SCAN can choose the wrong magnetic order, or give one to a crystal that really has none."], "caution": "The crystal's structure or ground state is in some doubt; see the notes after the results.", "values": {"band_gap_eV": 4.9, "gap_type": "indirect, but nearly direct", "valence_top_at": "zone-boundary point k = (0, 0.5, 0.5)", "conduction_bottom_at": "zone-boundary point k = (0.5, 0, −0.5)", "least_direct_gap_eV": 4.92, "least_direct_gap_at": "zone-boundary point k = (0, 0, 0.5)", "band_gap_with_spin_orbit_eV": 4.89, "sizes_of_the_largest_moments_within_atomic_spheres_μB": {"Cu": 0.82}}, "measured": ["Measured: ordered moment 0.52 μB (monoclinic low-temperature phase, for Cu, 10 K, neutron powder diffraction)."], "structure": {"cell": {"a": 7.956, "b": 7.073, "c": 12.257, "beta": 121.28}, "sites": [["Cs", "4e", 0.3251, 0.0013, 0.6093], ["Cu", "2a", 0, 0, 0], ["Cu", "4e", 0.0098, 0.2306, 0.2563], ["Sn", "2b", 0.5, 0, 0], ["F", "4e", 0.0263, 0.7086, 0.606], ["F", "4e", 0.0514, 0.5229, 0.8143], ["F", "4e", 0.082, 0.1771, 0.1343], ["F", "4e", 0.3336, 0.5421, 0.5738], ["F", "4e", 0.3316, 0.6667, 0.354], ["F", "4e", 0.3488, 0.2262, 0.9053]], "relaxed_in": "r²SCAN", "starting_structure": "a calculated one from the Materials Project"}, "ground_state": {"method": "r²SCAN", "program": "dft", "energy_above_hull_meV_per_atom": 0, "band_gap_eV": 1.48, "band_gap_with_spin_orbit_eV": 1.46, "magnetic_order": "antiferromagnetic"}, "notes_on_the_results": {"notes": ["The gap with spin–orbit coupling is HSE06's, less the 0.01 eV that the coupling takes from the gap in r²SCAN on this structure.", "The remaining notes are on the crystal's structure and ground state.", "A non-collinear magnetic order, of which none was calculated, is likely to be lower."]}, "run_times": {"this_property": ["HSE06 single point with band energies (36 atoms, 12 k-points, bands at 6 k-points, spin-polarised): 57 s on 32 vCPUs (AMD EPYC)."]}}